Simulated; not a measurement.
{"formula": "TiW", "space_group": "Cmmm", "property": "magnetic ground state among collinear orders", "method": {"name": "r²SCAN", "program": "dft", "known_error": "On metals with no moment on V to Ni or in an f shell in our tests, it told rightly whether a magnet has a net moment or is an antiferromagnet in 4 of 7, gave moments to 7 of 18 that have no magnetic order, and made weak magnets' moments several times too large. Its competing phases and elements may have used one too. Put on one zero, their energies agreed within 0.13 meV per atom in nine of ten, but about one magnetic run in fifty ended in another state."}, "notes": ["The moments are spins alone, and a site's is that within a sphere whose radius is about 0.4 of its atom's shortest bond.", "A label such as Ti1 counts that element's sites, in the structure's order.", "The values with spin–orbit coupling rest on a further run, with no atom moved and the spins started along c. All the others leave it out."], "caution": "Some of these results are doubtful; see the notes after them.", "values": {"magnetic_order": "antiferromagnetic", "kind_of_order_is_decided_in_this_method": true, "net_moment_μB_per_formula_unit": 0.0, "site_moments_μB": {"Ti1": [0.45, -0.45], "Ti2": [0.41, -0.41]}, "with_spin_orbit": {"sizes_of_spin_moments_μB": {"Ti": {"from": 0.0, "to": 0.45}}}, "without_it_on_the_same_k_points": {"sizes_of_spin_moments_μB": {"Ti": {"from": 0.0, "to": 0.45}}}, "list_of_orders": [{"order": "the ground state's order (spins opposed in none of the Ti2–Ti2 pairs at 2.77 Å, all of the Ti1–Ti2 pairs at 3.14 Å and all of the Ti2–Ti2 pairs at 4.54 Å)", "energy_meV_per_magnetic_atom": -7.4}, {"order": "spins opposed in none of the Ti2–Ti2 pairs at 2.77 Å, all of the Ti3–Ti3 pairs at 3.08 Å and none of the Ti2–Ti2 pairs at 4.54 Å", "energy_meV_per_magnetic_atom": -2.5}, {"order": "spins opposed in all of the Ti2–Ti2 pairs at 2.77 Å, all of the Ti1–Ti2 pairs at 3.14 Å and all of the Ti2–Ti2 pairs at 4.54 Å (0.2 μB on only 3/5 of the Ti)", "energy_meV_per_magnetic_atom": -1.2}, {"order": "no moments", "energy_meV_per_magnetic_atom": 0}]}, "structure": {"cell": {"a": 4.454, "b": 15.877, "c": 4.537}, "sites": [["Ti", "2a", 0, 0, 0], ["Ti", "4i", 0, 0.1981, 0], ["Ti", "4j", 0, 0.0975, 0.5], ["W", "2c", 0.5, 0, 0.5], ["W", "4i", 0, 0.3987, 0], ["W", "4j", 0, 0.2981, 0.5]], "relaxed_in": "r²SCAN", "starting_structure": "a calculated one from the Open Quantum Materials Database"}, "ground_state": {"method": "r²SCAN", "program": "dft", "energy_above_hull_meV_per_atom": 44}, "notes_on_the_results": {"notes": ["By their coarse meshes of k-points, the list's energies can be several meV off.", "Spins are parallel out to 2.77 Å, and opposed in all of the Ti1–Ti2 pairs at 3.14 Å and in none of the Ti1–Ti1 pairs at 4.45 Å. Only some starts reach its moments, and DFT often gives such a metal moments that the real one lacks, so this one's may not be real.", "This is the lowest state found from 15 collinear starts. The list's distances and energies, per magnetic atom, are from rougher runs with fewer k-points, on the structure relaxed from parallel spins. With the two compared states relaxed and with the full k-points, this state lies 7.5 meV per magnetic atom below the state without moments. The atoms that count as magnetic here are 3/5 of the Ti."]}}